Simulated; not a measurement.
{"formula": "RbSn4S8", "space_group": "C2/m", "property": "plasma frequency and Fermi velocity", "method": {"name": "r²SCAN+rVV10", "program": "The DFT code and BoltzTraP2 26.3.1", "known_error": "In our tests on 28 metals, its plasma frequencies missed the measured ones by 13% in the median and were mostly too high, most of all in the magnets Fe and FeSn, at 1.7 and 2.6 times the measured."}, "notes": ["BoltzTraP2 interpolated the bands from 413 irreducible k-points. The sums over the Fermi surface are at 300 K, without spin–orbit coupling. The plasma frequency is Drude's, unscreened. All electrons are taken to have one mean free path λ, which isn't calculated. Correlations that make electrons heavier are left out."], "caution": "Some of these results are doubtful; see the notes after them.", "structure": {"cell": {"a": 12.807, "b": 7.386, "c": 10.338, "beta": 127.7}, "sites": [["Rb", "2a", 0, 0, 0], ["Sn", "4h", 0, 0.2526, 0.5], ["Sn", "4i", 0.2538, 0, 0.506], ["S", "4i", -0.0032, 0, 0.3235], ["S", "4i", 0.4923, 0, 0.3168], ["S", "8j", 0.2443, 0.2481, 0.3195]], "relaxed_in": "r²SCAN+rVV10", "starting_structure": "a calculated one from the Alexandria database"}, "values": {"plasma_frequency_eV": 2.22, "rms_fermi_velocity_1e5_m_per_s": 4.91, "resistivity_times_mean_free_path_1e-16_ohm_m2": 49.0, "lowest_plasma_frequency_eV": 0.13, "highest_plasma_frequency_eV": 2.72, "resistivity_times_mean_free_path_along_best_axis_1e-16_ohm_m2": 32.7, "resistivity_times_mean_free_path_along_worst_axis_1e-16_ohm_m2": null}, "ground_state": {"method": "r²SCAN+rVV10", "program": "dft", "energy_above_hull_meV_per_atom": 24, "magnetic_order": "none"}, "notes_on_the_results": {"notes": ["The plasma frequency is 2.72 eV along a, 2.72 along b and 0.13 normal to the ab plane, with a root mean square of 2.22. On their own k-mesh, these sums have 0.23 states per eV and atom at the Fermi level.", "The resistivity times λ is 32.7 × 10⁻¹⁶ Ω m² along a, 32.8 along b and 14000 normal to the ab plane, with a harmonic mean of 49.0. A product of over 999 isn't given as a value, since it is only rough, and the k-mesh's noise can make it far too low.", "A plasma frequency under 0.2 eV may be mostly the k-mesh's noise.", "The remaining notes are on the crystal's structure and ground state.", "The ground state's Fermi level lies about 0.4 eV above a gap of about 1.8 eV, with 1 electron between them for every 13 atoms."]}, "run_times": {"this_property": ["r²SCAN+rVV10 single point with band energies, 5 runs (13 atoms, 108 k-points): from 8 s (bands at 69 k-points) to 16 s (bands at 413 k-points) on 16 vCPUs (AMD EPYC), summing to 59 s.", "BoltzTraP2, band interpolation and Boltzmann transport, 3 runs (13 atoms, 4 bands): from 3 s (69 irreducible k-points) to 3 s (413 irreducible k-points) on 4 vCPUs (AMD EPYC), summing to 9 s.", "Together these used 16 vCPU-minutes."]}}